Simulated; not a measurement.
{"formula": "CaAuInAl", "space_group": "Amm2", "property": "orbital make-up of the electronic states", "method": {"name": "r²SCAN, with Löwdin's projections of the states", "program": "our DFT code", "known_error": "In our tests on 61 crystals, our DFT code and VASP agreed within 0.05 eV on a centre and 1 point on a share nine times in ten, but another choice of orbitals often changes a share by 10 to 60% of itself, and typically moves a centre by 0.1 eV, or by 0.3 for an early metal's d and 0.7 for a metal's p."}, "notes": ["Our DFT code projects the states on free atoms' orbitals, made orthogonal by Löwdin's method, and our own script averages over energy, so counts and shares are approximate.", "A shell's centre is the mean energy of the middle 80% of its filled states, over all its element's atoms, and its marks are the means around their 10% and 90% points. Its count includes its share of the bonds, so a formally empty shell has one too.", "Energies are from the Fermi level, and states are counted down to −12 eV, or −17 for In 5s, In 5p and Al 3p. A shell may have gaps between its marks, so its centre is a mean and needn't be a level. Weight in a distant band can pull a mark far out, and the centre too.", "Densities of states are of both spins, and are converged to about 5%, except beside narrow peaks and in dips. Those at the Fermi level are averaged over about 0.1 eV, so beside a steep edge they take in its tail.", "The rest of the states lies in shells that aren't named, such as most elements' outer s, or in no orbital, as between the atoms. Most metals' empty p shells aren't projected on, so their neighbours' counts and shares take in part of that weight.", "The empty d shell of Ca is projected on for the shares, and not for the counts.", "The d shell of Ca is wide enough to take in part of the neighbours' states, so its weight at the Fermi level can be too high.", "These states are calculated without spin–orbit coupling, which would split Au 5d and In 5p."], "structure": {"cell": {"a": 7.308, "b": 4.467, "c": 10.647}, "sites": [["Ca", "2a", 0, 0, 0], ["Ca", "2b", 0.5, 0, 0.1466], ["Au", "2a", 0, 0, 0.274], ["Au", "2b", 0.5, 0, 0.8467], ["In", "4c", 0.2978, 0, 0.445], ["Al", "4c", 0.1905, 0, 0.7195]], "relaxed_in": "r²SCAN", "starting_structure": "a calculated one from the Open Quantum Materials Database"}, "values": {"filled_shells": {"Au 5d": {"electrons_per_atom": 9.6, "centre_eV": -5.41, "lower_mark_eV": -6.3, "upper_mark_eV": -4.3}, "In 5s": {"electrons_per_atom": 1.3, "centre_eV": -5.74, "lower_mark_eV": -8.5, "upper_mark_eV": -1.8}, "In 5p": {"electrons_per_atom": 2.6, "centre_eV": -2.78, "lower_mark_eV": -6.8, "upper_mark_eV": -0.5}, "Al 3p": {"electrons_per_atom": 2.5, "centre_eV": -3.06, "lower_mark_eV": -6.9, "upper_mark_eV": -0.6}}, "states_at_the_fermi_level_per_eV_per_atom": 0.28, "mean_states_per_eV_per_atom_in_ranges_from_the_fermi_level": {"−1.5 to 0 eV": 0.42, "−0.3 to 0 eV": 0.33, "0 to 0.3 eV": 0.28, "0 to 1.5 eV": 0.3}, "shares_at_the_fermi_level_percent": {"In 5p": 28, "Ca 3d": 27, "Al 3p": 22, "Au 5d": 4, "In 5s": 3, "the rest": 16}, "states_at_the_fermi_level_per_eV_per_atom_of_its_element": {"Ca 3d": 0.31, "Au 5d": 0.047, "In 5s": 0.033, "In 5p": 0.32, "Al 3p": 0.25}}, "ground_state": {"method": "r²SCAN", "program": "our DFT code", "energy_above_hull_meV_per_atom": 37, "magnetic_order": "none"}, "notes_on_the_results": {"notes": ["Within 1.5 eV of the Fermi level the density of states, per eV and atom and averaged over about 0.1 eV, is highest (0.55) at the upper end of that range. Within 1.5 eV of the Fermi level it is lowest (0.18) at +0.55 eV."]}, "run_times": {"this_property": ["Our DFT code, r²SCAN single point with density of states, 2 runs (8 atoms, 405 k-points, 2,304-point k-mesh for the density of states): 30 to 42 s each on 16 vCPUs (AMD EPYC).", "Of these, the runs added for the analysis of the shells (methods run: r²SCAN) used 8.0 vCPU-minutes.", "Of these, the runs added for the analysis of the Fermi level (methods run: r²SCAN) used 11 vCPU-minutes.", "A calculation may also rest on runs that weren't added for it."]}}